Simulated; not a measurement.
{"formula": "Sn(SO4)2", "space_group": "C2/m", "property": "band gap", "method": {"name": "HSE06, without phonons or spin–orbit coupling, but for the values that name the coupling", "program": "dft", "known_error": "In our tests on crystals other than halides to which it gave 4 to 6 eV, HSE06 missed 14 measured band gaps by 0.4 eV on average, nearly always too narrow, and 28 edges of absorption by as much, either way."}, "notes": ["The change that spin–orbit coupling makes to the gap is from HSE06 made self-consistent with it."], "values": {"band_gap_eV": 4.95, "gap_type": "direct", "valence_top_at": "Γ", "conduction_bottom_at": "Γ", "least_direct_gap_eV": 4.95, "band_gap_with_spin_orbit_eV": 4.95, "least_direct_gap_with_spin_orbit_eV": 4.95}, "structure": {"cell": {"a": 9.703, "b": 6.337, "c": 4.7, "beta": 100.81}, "sites": [["Sn", "2a", 0, 0, 0], ["S", "4i", 0.1976, 0, 0.6645], ["O", "4i", 0.1663, 0, 0.339], ["O", "4i", 0.3451, 0, 0.7613], ["O", "8j", 0.1202, 0.185, 0.7722]], "relaxed_in": "r²SCAN+rVV10", "starting_structure": "a calculated one from the Alexandria database"}, "ground_state": {"method": "r²SCAN+rVV10", "program": "dft", "energy_above_hull_meV_per_atom": 106, "band_gap_eV": 3.75, "band_gap_with_spin_orbit_eV": 3.76, "magnetic_order": "none"}, "notes_on_the_results": {"notes": ["The remaining notes are on the crystal's structure and ground state.", "The crystal lies 106 meV per atom above another structure of this formula, one from the Materials Project in space group Pbca."]}, "run_times": {"this_property": ["HSE06 single point with band energies (11 atoms, 36 k-points, bands at 5 k-points): 11 s on 16 vCPUs (Intel Xeon).", "HSE06 single point (11 atoms, 36 k-points): 7 s on 16 vCPUs (AMD EPYC).", "HSE06+SOC single point (11 atoms, 36 k-points): 27 s on 16 vCPUs (AMD EPYC).", "Together these used 12 vCPU-minutes."]}}